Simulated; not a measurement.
{"formula": "SrCr2O4", "space_group": "Pmmn", "property": "vacancy", "of": {"defect": "Sr vacancy", "site": ["Sr", "2a", 0.25, 0.25, 0.1387], "charge": 0}, "method": {"name": "r²SCAN+U (U = 1 eV on Cr) supercell, relaxed in a fixed cell", "program": "dft", "known_error": ""}, "notes": ["It is in an antiferromagnetic supercell of 112 atoms that repeats every 11.8 Å.", "In the compound the chemical potential of Sr is at most its element's, and wherever it is lower, the vacancy costs less by as much.", "Only the neutral defect was calculated, though in a crystal with a gap a charged one may cost less.", "An element's sites are numbered in the order in which the structure lists them.", "The remaining notes are on the crystal's structure and ground state.", "In our tests on oxides, the gap in r²SCAN with a U missed measured ones by 0.5 eV on average, and was about as often too wide as too narrow.", "r²SCAN+U can choose the wrong magnetic order, or give one to a crystal that really has none."], "caution": "Some of these results are doubtful; see the notes after them.", "structure": {"origin_choice": 2, "cell": {"a": 5.88, "b": 11.648, "c": 5.133}, "sites": [["Sr", "2a", 0.25, 0.25, 0.1387], ["Sr", "2b", 0.25, 0.75, 0.4557], ["Cr", "4c", 0, 0, 0], ["Cr", "4e", 0.25, 0.0068, 0.5036], ["O", "4e", 0.25, 0.0915, 0.8346], ["O", "4e", 0.25, 0.5849, 0.1731], ["O", "8g", 0.003, 0.594, 0.6662]], "relaxed_in": "r²SCAN+U (U = 1 eV on Cr)", "starting_structure": "a measured one from the Crystallography Open Database"}, "values": {"formation_energy_with_its_atom_put_in_its_element_eV": 6.68, "element_as": "fcc Sr (space group Fm-3m, ferromagnetic in r²SCAN, unlike the real metal; the moments lower that metal by about 8 meV per Sr atom)", "change_of_net_moment_muB": 0.0}, "ground_state": {"method": "r²SCAN+U", "program": "dft", "energy_above_hull_meV_per_atom": 0, "magnetic_order": "antiferromagnetic"}, "notes_on_the_results": {"notes": ["Of the sites that DFT relaxed, the cheapest is Sr1.", "Relaxing moves the nearest atoms: 6 O by between 0.03 Å inwards and 0.08 Å outwards. The distances that shorten by 0.4 Å or more, to under 3.6 Å, are 4 Cr–Sr from 4.01 to 3.33 Å, 4 O–Sr from 3.78 to 2.64 Å and 4 Cr–Sr from 4.09 to 3.52 Å. Further out, 2 Sr move by 1.4 Å.", "The crystal's gap in r²SCAN+U is 3.20 eV, and the vacancy leaves 2.0 holes in the valence band or near it.", "If Sr's charge in the crystal is +2, as was assumed, its vacancy leaves two holes. A U can hold them on single atoms, so relaxations were started with them on chosen atoms, and with none chosen. In the lowest, no single atom with a U takes up much of them. Every start ended in that state. No start put a lone hole on a single anion. Other placements may be lower.", "A learned potential (PET-OMat) gave DFT its first guesses. It also pushed the atoms around this vacancy to look for other minima, and the lowest that it reached in that way led DFT to the form that counts. Such a search can miss a still lower one. Two further starting structures for DFT, on one of the sites, had a new bond between two of the vacancy's anions. Those gave no clearly lower form. Also relaxed: Sr1 from its first guess, 0.05 eV higher (its largest move is Sr's 0.33 Å); Sr2, 0.06 eV higher (its largest move is Sr's 0.26 Å).", "The remaining notes are on the crystal's structure and ground state.", "In its magnetic order, a distortion shifts atoms by up to 0.04 Å, which is averaged out in the structure that is given."]}, "run_times": {"this_property": ["The learned potential PET-OMat, relaxations of a supercell with a vacancy (111 atoms, 2 defect positions): 55 s on 16 vCPUs (AMD EPYC).", "r²SCAN+U relaxation in a fixed cell, 18 runs (4 k-points, spin-polarised): from 87 s (111 atoms, 7 steps) to 9.4 min (111 atoms, 15 steps) on 16 vCPUs, summing to 90 min.", "r²SCAN+U single point (28 atoms, 16 k-points, spin-polarised): 55 s on 4 vCPUs (Intel Xeon).", "r²SCAN+U single point, 4 runs (spin-polarised): from 70 s (28 atoms, 108 k-points) to 14 min (111 atoms, 3×3×3 k-mesh) on 16 vCPUs, summing to 27 min.", "Together these used 32 vCPU-hours.", "Its runs, timed or not, include those on the perfect crystal, but not any shared ones behind its element's energy."]}}